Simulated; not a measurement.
{"formula": "Zr3Co8Cu", "space_group": "R3m", "property": "Bader charges", "method": {"name": "r²SCAN, with Bader's analysis of the density", "program": "our DFT code", "known_error": "In our tests on over 100 crystals, our DFT code's and VASP's mean charges of an element differed by 0.01 e in the median, and by about 0.3 e at most, in perchlorates, where our DFT code's match a calculation with all the electrons."}, "notes": ["Sites are numbered by element in the order of the structure's list, and are given only where an element's atoms differ by 0.05 e or more.", "A Bader charge is not an oxidation state: in a salt it's usually smaller, and in an alloy it also counts how the atoms share the space.", "Our own script averages the atoms' charges, and gives any maximum of the density on a bond between two like atoms of a non-metal or metalloid to those atoms.", "Electrons between the atoms, as in an electride, count as an atom's unless the density has a maximum there.", "The remaining notes are on the crystal's structure and ground state.", "r²SCAN puts the magnetic metals Cr, Fe and Co too low in energy beside many of their compounds, so one that has been made can seem unstable, most of all where that element is among its competing phases.", "r²SCAN can give a metal moments that are too large, or that the real one lacks, and can choose the wrong order."], "values": {"mean_charges_e": {"Zr": 1.49, "Co": -0.53, "Cu": -0.24}, "charges_of_unlike_sites_e": {"Zr1": 1.56, "Zr2": 1.45, "Zr3": 1.46, "Co1": -0.37, "Co2": -0.65, "Co3": -0.55, "Co4": -0.52}, "mean_basin_volumes_Å3": {"Zr": 13.4, "Co": 13.3, "Cu": 13.7}}, "structure": {"cell": {"a": 4.844, "c": 23.674}, "sites": [["Zr", "3a", 0, 0, 0], ["Zr", "3a", 0, 0, 0.1294], ["Zr", "3a", 0, 0, 0.5156], ["Co", "3a", 0, 0, 0.3173], ["Co", "3a", 0, 0, 0.8176], ["Co", "9b", 0.1667, 0.8333, 0.4001], ["Co", "9b", 0.1648, 0.8352, 0.9021], ["Cu", "3a", 0, 0, 0.6353]], "relaxed_in": "r²SCAN", "starting_structure": "a calculated one from the Alexandria database"}, "ground_state": {"method": "r²SCAN", "program": "our DFT code", "energy_above_hull_meV_per_atom": 47, "magnetic_order": "ferromagnetic"}, "run_times": {"this_property": ["Our DFT code, r²SCAN single point with Bader charges (12 atoms, 784 k-points, spin-polarised): 86 s on 16 vCPUs (AMD EPYC)."]}}